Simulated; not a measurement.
{"formula": "Pd6ZnAl3", "space_group": "P2_1/m", "property": "plasma frequency and Fermi velocity", "method": {"name": "r²SCAN", "program": "The DFT code and BoltzTraP2 26.3.1", "known_error": "In our tests on 28 metals, its plasma frequencies missed the measured ones by 13% in the median and were mostly too high, most of all in the magnets Fe and FeSn, at 1.7 and 2.6 times the measured."}, "notes": ["BoltzTraP2 interpolated the bands from 4005 irreducible k-points. The sums over the Fermi surface are at 300 K, without spin–orbit coupling. The plasma frequency is Drude's, unscreened. All electrons are taken to have one mean free path λ, which isn't calculated. Correlations that make electrons heavier are left out."], "structure": {"cell": {"a": 7.285, "b": 4.398, "c": 9.522, "beta": 110.54}, "sites": [["Pd", "2e", 0.0306, 0.25, 0.4186], ["Pd", "2e", 0.2435, 0.25, 0.0027], ["Pd", "2e", 0.3536, 0.25, 0.326], ["Pd", "2e", 0.4119, 0.25, 0.6277], ["Pd", "2e", 0.6591, 0.25, 0.1971], ["Pd", "2e", 0.844, 0.25, 0.8186], ["Zn", "2e", 0.5459, 0.25, 0.9103], ["Al", "2e", 0.1278, 0.25, 0.7158], ["Al", "2e", 0.7156, 0.25, 0.5161], ["Al", "2e", 0.9653, 0.25, 0.117]], "relaxed_in": "r²SCAN", "starting_structure": "a calculated one from the Alexandria database"}, "values": {"plasma_frequency_eV": 5.07, "rms_fermi_velocity_1e5_m_per_s": 6.9, "resistivity_times_mean_free_path_1e-16_ohm_m2": 14.2, "lowest_plasma_frequency_eV": 4.02, "highest_plasma_frequency_eV": 6.22, "resistivity_times_mean_free_path_along_best_axis_1e-16_ohm_m2": 9.53, "resistivity_times_mean_free_path_along_worst_axis_1e-16_ohm_m2": 22.9}, "ground_state": {"method": "r²SCAN", "program": "dft", "energy_above_hull_meV_per_atom": 52, "magnetic_order": "none"}, "notes_on_the_results": {"notes": ["The plasma frequency is 6.22 eV along b, 4.72 along c and 4.02 normal to the bc plane, with a root mean square of 5.07. On their own k-mesh, these sums have 0.30 states per eV and atom at the Fermi level.", "The resistivity times λ is 9.53 × 10⁻¹⁶ Ω m² along b, 16.0 at 7° from c and 22.9 at 7° from the normal to the bc plane, with a harmonic mean of 14.2."]}, "run_times": {"this_property": ["r²SCAN single point with band energies, 17 runs (20 atoms, 168 k-points): from 27 s (bands at 80 k-points) to 1.9 min (bands at 572 k-points) on 16 vCPUs (Intel Xeon), summing to 18 min.", "BoltzTraP2, band interpolation and Boltzmann transport, 4 runs (20 atoms, 10 bands): from 6 s (80 irreducible k-points) to 13 s (1,492 irreducible k-points) on 4 vCPUs (Intel Xeon), summing to 33 s.", "BoltzTraP2, band interpolation and Boltzmann transport (20 atoms, 10 bands, 4,005 irreducible k-points): 49 s on 32 vCPUs (Intel Xeon).", "Together these used 5.4 vCPU-hours."]}}